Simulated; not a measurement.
{"formula": "Nb3Ru", "space_group": "Fm-3m", "property": "optical response and colour of a metal", "method": {"name": "r²SCAN", "program": "dft", "known_error": "In our tests on 21 metals, its reflectance near 633 nm missed the measured one by 4 percentage points in the median, but by 19 to 28 in copper, TiN and AuAl₂, and in an earlier test by 38 in VN."}, "notes": ["The spectrum is that of independent particles, without local fields or spin–orbit coupling. The free electrons' damping isn't calculated, but taken as 0.1 eV. The transitions between bands are smeared by 0.1 eV, and their lifetimes, which would smooth peaks and dips, are left out.", "A reflectance is a flat surface's at normal incidence, and the colour is that of its mirror reflection in daylight. They and ε are means over polarisations. The film is free-standing and has that mean ε, and the sunlight is AM1.5G. The sphere is far smaller than the wavelength, and a value for a range is a mean over photon energy.", "The lowest plasmon is taken as the first energy at which ε₁ rises through zero with an ε₂ under 2, or under 5 if that zero is sharp. The strongest peak of energy loss can lie far higher. Over 8 eV ε₁ often grazes zero, so the plasmon can be many eV wide, and another zero could have counted. Its energy hasn't been tested against measurement."], "structure": {"cell": {"a": 6.431}, "sites": [["Nb", "4a", 0, 0, 0], ["Nb", "8c", 0.25, 0.25, 0.25], ["Ru", "4b", 0.5, 0.5, 0.5]], "relaxed_in": "r²SCAN", "starting_structure": "a calculated one from the Alexandria database"}, "values": {"unscreened_plasma_energy_of_free_electrons_eV": 5.91, "lowest_plasmon_eV": 10.92, "interband_onset_eV": null, "reflectance_percent": {"450 nm": 62, "550 nm": 64, "633 nm": 67, "650 nm": 67}, "permittivity_at_633_nm": {"ε1": -9.9, "ε2": 32}, "interband_ε2": {"0.5 eV": 76, "0.75 eV": 77, "1 eV": 72, "1.25 eV": 69, "1.5 eV": 52, "2 eV": 31, "3 eV": 22, "5 eV": 15}, "plasmonic_quality_−ε1/ε2_at_633_nm": 0.31, "colour_CIELAB": {"L*": 84, "a*": 1, "b*": 1, "C*": 2}, "sunlight_absorbed_by_an_opaque_piece_percent": 30, "daylight_through_a_10_nm_film_percent": 13, "absorption_of_a_small_sphere_in_water_um2_per_um3": {"400 to 700 nm": 9.4, "700 to 1350 nm": 2.4}, "mean_interband_ε2_from_800_to_2500_nm": 70}, "ground_state": {"method": "r²SCAN", "program": "dft", "energy_above_hull_meV_per_atom": 14, "magnetic_order": "none"}, "notes_on_the_results": {"notes": ["With the transitions between bands, the lowest plasmon lies at 10.92 eV, where the mean ε₁ rises through zero and ε₂, with the free electrons' part, is 0.90.", "Up to 8 eV, the mean ε₂ of the transitions between bands has local peaks of 78 at 0.8 eV and 19 at 4.6 eV. It is already over 1 at 0.3 eV, the lowest energy that is looked at, so no onset is given. A clear window, in which it stays under 1 just above the plasmon, is looked for only where the plasmon lies under 5 eV.", "The absorption of a small sphere of it in water has no strong, clear peak between 0.5 and 5 eV, but rises to 34 μm² per μm³ by 5 eV. The sphere's plasmon needs ε₁ near −3.5 and a small ε₂.", "The remaining notes are on the crystal's structure and ground state.", "The crystal lies 14 meV per atom above another structure of this formula, one from OQMD in space group P4/mmm."]}, "run_times": {"this_property": ["r²SCAN single point with independent-particle optics (4 atoms, 1,024 k-points, 69 bands, k·p interpolation between the k-points): 55 s on 4 vCPUs (Intel Xeon)."]}}